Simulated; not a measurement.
{"formula": "Sr2CeHfAs4", "space_group": "P2/m", "property": "Bader charges", "method": {"name": "r²SCAN+rVV10, with Bader's analysis of the density", "program": "our DFT code", "known_error": "In our tests on over 100 crystals, our DFT code's and VASP's mean charges of an element differed by 0.01 e in the median, and by about 0.3 e at most, in perchlorates, where our DFT code's match a calculation with all the electrons."}, "notes": ["A Bader charge is not an oxidation state: in a salt it's usually smaller, and in an alloy it also counts how the atoms share the space.", "Our own script averages the atoms' charges, and gives any maximum of the density on a bond between two like atoms of a non-metal or metalloid to those atoms.", "The values leave out spin–orbit coupling.", "The remaining notes are on the crystal's structure and ground state.", "r²SCAN leaves the 4f electron of trivalent Ce at the Fermi level, which can make an insulator a metal. A partly filled 4f shell has several states in r²SCAN, and a calculation can end in one that is up to 0.1 eV per atom above the lowest."], "caution": "The crystal's structure or ground state is in some doubt; see the notes after the results.", "structure": {"cell": {"a": 7.192, "b": 4.154, "c": 7.438, "beta": 108.63}, "sites": [["Sr", "1a", 0, 0, 0], ["Sr", "1e", 0.5, 0.5, 0], ["Ce", "1f", 0, 0.5, 0.5], ["Hf", "1g", 0.5, 0, 0.5], ["As", "2m", 0.253, 0, 0.7173], ["As", "2n", 0.2742, 0.5, 0.2873]], "relaxed_in": "r²SCAN+rVV10", "starting_structure": "a calculated one from the Alexandria database"}, "values": {"mean_charges_e": {"Sr": 1.41, "Ce": 1.65, "Hf": 1.89, "As": -1.59}, "mean_basin_volumes_Å3": {"Sr": 19.4, "Ce": 20.1, "Hf": 15.1, "As": 34.1}}, "ground_state": {"method": "r²SCAN+rVV10", "program": "our DFT code", "energy_above_hull_meV_per_atom": 14, "magnetic_order": "none"}, "notes_on_the_results": {"notes": ["The remaining notes are on the crystal's structure and ground state.", "In r²SCAN+rVV10, a gap as narrow as this crystal's is often half the real one, or less.", "Its Ce comes out tetravalent, with no moment, which is doubtful in a compound without N, O, F or Cl: in our tests Ce was trivalent in all 30 such compounds that had a gap and a measured structure, though most of their formulas ask for that. So the real crystal, if it exists, may have moments on Ce, and then a narrower gap or none, whatever the method's usual error."]}, "run_times": {"this_property": ["Our DFT code, r²SCAN+rVV10 single point with Bader charges (8 atoms, 200 k-points): 37 s on 4 vCPUs (Intel Xeon)."]}}